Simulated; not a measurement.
{"formula": "NaTlCrO4", "space_group": "P2_1/m", "property": "effective masses", "method": {"name": "r²SCAN without spin–orbit coupling or phonons, as the bare bands' conductivity masses, averaged over each edge's carriers at 300 K", "program": "The DFT code and BoltzTraP2 26.3.1"}, "notes": ["A carrier's mass is the harmonic mean over directions.", "The distance to the next band is the least at one k-point, among the states within 0.1 eV of the edge.", "Spin–orbit coupling on its heavy atoms can change the masses markedly.", "Coordinates of k are in the reciprocal axes of the conventional cell.", "The remaining notes are on the crystal's structure and ground state.", "In a chromate or an alkali metal's vanadate, the gap in r²SCAN can be too wide, as four were by 15 to 23% in our tests."], "caution": "Some of these results are doubtful; see the notes after them.", "values": {"electron_mass_mₑ": 4.9, "electron_masses_by_direction_mₑ": {"along b": 3.4, "at 2° from a": 4.5, "at 2° from the normal to the ab plane": 11}, "electron_density_of_states_mass_mₑ": 6.5, "effective_density_of_conduction_states_at_300_K_per_cm3": 4.2e+20, "conduction_bottom_at": "zone-boundary point k = (0, 0, 0.5)", "distance_to_the_next_conduction_band_eV": 0.0, "hole_mass_mₑ": 1.6, "hole_masses_by_direction_mₑ": {"at 2° from c": 0.92, "at 2° from the normal to the bc plane": 1.7, "along b": 5.8}, "hole_density_of_states_mass_mₑ": 2.7, "effective_density_of_valence_states_at_300_K_per_cm3": 1.1e+20, "valence_top_at": "zone-boundary point k = (0.5, 0, −0.5)", "distance_to_the_next_valence_band_eV": 0.23}, "structure": {"cell": {"a": 5.9, "b": 5.778, "c": 7.219, "beta": 106.18}, "sites": [["Na", "2e", 0.2104, 0.25, 0.0603], ["Tl", "2e", 0.2829, 0.25, 0.5822], ["Cr", "2e", 0.7445, 0.25, 0.1557], ["O", "2e", 0.5802, 0.25, 0.3063], ["O", "2e", 0.5739, 0.25, 0.9345], ["O", "4f", 0.0829, 0.5204, 0.8066]], "relaxed_in": "r²SCAN", "starting_structure": "a calculated one from the Alexandria database"}, "ground_state": {"method": "r²SCAN", "program": "dft", "energy_above_hull_meV_per_atom": 28, "magnetic_order": "none"}, "notes_on_the_results": {"on_the_method": {"known_error": "We have no test on bands as narrow as its electrons', whose masses depend strongly on the functional, and whose real carriers often hop as small polarons, while in our tests the holes' masses of nine semiconductors were 13% off HSE06's."}}, "run_times": {"this_property": ["r²SCAN single point with band energies, 5 runs (14 atoms, 40 k-points): from 10 s (bands at 290 k-points) to 22 s (bands at 320 k-points) on 16 vCPUs (Intel Xeon), summing to 68 s.", "r²SCAN single point with band energies (14 atoms, 40 k-points, bands at 1 k-point): 9 s on 4 vCPUs (Intel Xeon).", "BoltzTraP2, band interpolation and Boltzmann transport (14 atoms, 8 bands, 581 irreducible k-points): 11 s on 4 vCPUs (Intel Xeon).", "Together these used 19 vCPU-minutes."]}}